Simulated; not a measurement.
{"formula": "Ca2RuIr3Ga4", "space_group": "P-4m2", "property": "Mössbauer parameters", "of": {"nucleus": "193Ir"}, "method": {"name": "r²SCAN", "program": "dft", "known_error": "These runs use's own PAW data, which differ from the ground state's."}, "notes": ["Spin–orbit coupling is left out, which can move the gradients at and beside Ir. In our tests it moved some heavy elements' by next to nothing, and Bi's in Bi₂Se₃ by over half."], "structure": {"cell": {"a": 4.248, "c": 10.077}, "sites": [["Ca", "2g", 0, 0.5, 0.2377], ["Ru", "1a", 0, 0, 0], ["Ir", "1b", 0.5, 0.5, 0], ["Ir", "2g", 0, 0.5, 0.6284], ["Ga", "1c", 0.5, 0.5, 0.5], ["Ga", "1d", 0, 0, 0.5], ["Ga", "2g", 0, 0.5, 0.8737]], "relaxed_in": "r²SCAN", "starting_structure": "a calculated one from the Alexandria database"}, "values": {"sites": {"Ir1": {"isomer_shift_mm_per_s": 0.03, "quadrupole_splitting_mm_per_s": 3.68, "Vzz_1e21_V_per_m2": 23.9, "asymmetry": 0, "Vzz_axis": "along c"}, "Ir2": {"isomer_shift_mm_per_s": 1.17, "quadrupole_splitting_mm_per_s": -0.6, "Vzz_1e21_V_per_m2": -3.87, "asymmetry": 0.17, "Vzz_axis": "along c (towards a neighbouring Ga)"}}, "mean_isomer_shift_mm_per_s": 0.79}, "ground_state": {"method": "r²SCAN", "program": "dft", "energy_above_hull_meV_per_atom": 45, "magnetic_order": "none"}, "notes_on_the_results": {"notes": ["The parameters are for atoms at rest. Velocities are for the γ ray of 73 keV. The splitting has the sign of eQVzz, for the ground level's tabulated quadrupole moment Q of +751 mb (Stone, IAEA, INDC(NDS)-0833, 2021). A site's number counts its element's sites in the structure's order.", "By Löwdin's projections in the DFT code, Ir1's d orbitals hold 8.16 electrons, and dxy + dx²−y² − (dxz + dyz)/2 − dz² is −0.18, with z along the axis of Vzz; Ir2's d orbitals hold 8.26 electrons, and dxy + dx²−y² − (dxz + dyz)/2 − dz² is +0.01, with z along the axis of Vzz. These counts move charge from anions to cations, so they compare only between sites with like neighbours, and to about 0.03 electron. A positive imbalance makes Vzz more positive, but uneven p orbitals, which aren't counted, often outweigh it.", "The isomer shift is against Ir metal, from the density at the nucleus by a straight line that is fitted to the measured shifts of 7 sites. So few sites make the known error itself unsure, and five of them are complex ions, which we calculated in salts of our own choice."]}, "run_times": {"this_property": ["r²SCAN single point with electric field gradients (10 atoms, 2,250 k-points): 4.3 min on 4 vCPUs (Intel Xeon).", "r²SCAN single point with electric field gradients on a coarser k-mesh as a check (10 atoms, 1,024 k-points): 97 s on 4 vCPUs (Intel Xeon).", "r²SCAN single point (10 atoms, 486 k-points): 54 s on 4 vCPUs (AMD EPYC).", "Together these used 27 vCPU-minutes."]}}